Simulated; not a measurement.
{"formula": "CeNiSnH", "space_group": "Pnma", "property": "altermagnetism and spin splitting", "method": {"name": "r²SCAN", "program": "dft", "known_error": "Its classing of a given order agreed with a second analysis for all 137 antiferromagnets in our tests, so it is as sure as the calculated order and structure."}, "notes": ["The values leave out spin–orbit coupling.", "The remaining notes are on the crystal's structure and ground state.", "A measured crystal that otherwise matches it is reported with a distortion to a lower symmetry, which the calculated one lacks.", "r²SCAN leaves the 4f electron of trivalent Ce at the Fermi level, which can make an insulator a metal. A partly filled 4f shell has several states in r²SCAN, and a calculation can end in one that is up to 0.1 eV per atom above the lowest.", "r²SCAN can give a metal moments that are too large, or that the real one lacks, and can choose the wrong order."], "structure": {"cell": {"a": 7.226, "b": 4.414, "c": 8.444}, "sites": [["Ce", "4c", 0.0111, 0.25, 0.192], ["Ni", "4c", 0.281, 0.25, 0.9013], ["Sn", "4c", 0.16, 0.25, 0.5687], ["H", "4c", 0.0639, 0.25, 0.9207]], "relaxed_in": "r²SCAN", "starting_structure": "a measured one, of the deuterated compound, from the Crystallography Open Database"}, "values": {"is_altermagnet": false, "largest_spin_moment_within_a_sphere_μB": 0.87}, "ground_state": {"method": "r²SCAN", "program": "dft", "energy_above_hull_meV_per_atom": 2, "magnetic_order": "antiferromagnetic"}, "notes_on_the_results": {"notes": ["In the calculated order, spins are parallel out to 3.74 Å, and opposed in all of the Ce–Ce pairs at 3.92 Å and in none at 4.41 Å. The real crystal's pattern can be another.", "It isn't an altermagnet, since an inversion takes one spin's atoms to the other's, which makes the two spins' bands the same at every k-point. None of the orders that were searched is one.", "The remaining notes are on the crystal's structure and ground state.", "The crystal's relaxation began in space group Pna2_1 with 16 atoms in the primitive cell, and ended within 0.03 Å of the higher symmetry of space group Pnma."]}}